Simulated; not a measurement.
{"formula": "CsPbInSe3", "space_group": "Cmcm", "property": "Bader charges", "method": {"name": "r²SCAN+rVV10, with Bader's analysis of the density", "program": "our DFT code", "known_error": "In our tests on over 100 crystals, our DFT code's and VASP's mean charges of an element differed by 0.01 e in the median, and by about 0.3 e at most, in perchlorates, where our DFT code's match a calculation with all the electrons."}, "notes": ["A Bader charge is not an oxidation state: in a salt it's usually smaller, and in an alloy it also counts how the atoms share the space.", "Our own script averages the atoms' charges, and gives any maximum of the density on a bond between two like atoms of a non-metal or metalloid to those atoms.", "The values leave out spin–orbit coupling."], "caution": "The crystal's structure or ground state is in some doubt; see the notes after the results.", "values": {"mean_charges_e": {"Cs": 0.81, "Pb": 0.95, "In": 1.05, "Se": -0.94}, "mean_basin_volumes_Å3": {"Cs": 39.6, "Pb": 25.3, "In": 20.3, "Se": 39.5}}, "structure": {"cell": {"a": 4.342, "b": 15.983, "c": 11.756}, "sites": [["Cs", "4c", 0, 0.2628, 0.25], ["Pb", "4a", 0, 0, 0], ["In", "4c", 0, 0.5466, 0.25], ["Se", "4c", 0, 0.9448, 0.25], ["Se", "8f", 0, 0.371, 0.5645]], "relaxed_in": "r²SCAN+rVV10", "starting_structure": "a calculated one from the Open Quantum Materials Database"}, "ground_state": {"method": "r²SCAN+rVV10", "program": "our DFT code", "energy_above_hull_meV_per_atom": 59, "magnetic_order": "none"}, "notes_on_the_results": {"notes": ["The remaining notes are on the crystal's structure and ground state.", "Spin–orbit coupling narrows the gap in r²SCAN+rVV10 little, if at all. In our tests on such compounds of Pb, Bi or Po, that gap was typically 20 to 30% narrower than HSE06's, which may itself be too wide."]}, "run_times": {"this_property": ["Our DFT code, r²SCAN+rVV10 single point with Bader charges (12 atoms, 120 k-points): 90 s on 4 vCPUs (Intel Xeon)."]}}